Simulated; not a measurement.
{"material": "amorphous SiO₂/largely crystalline HfO₂ with an oxide layer of W, at 10.9×10¹⁴ cations/cm²", "family": "thinner and thicker dipole layers between amorphous silica and largely crystalline hafnia", "design": {"dopant": "W", "codopant": null, "share": 50, "cations": 12}, "added_cations_1e14_per_cm2": {"W": 10.88}, "method": "Learned potentials made this structure. NEP89 quenched the two films, and PET-MAD relaxed them, and then, with every mass set to 25 u, melted the middle of the stack at 5000 K, held it at 3200 K for 4.5 ps, cooled it to 1400 K in 9 ps and then to 100 K, and relaxed it. r²SCAN at 500 eV (PAW, Γ point, dipole correction) then relaxed it for up to 12 steps, towards 0.12 eV/Å. Atoms tagged 0 stayed where the potentials put them, and those tagged 2 moved as one body. The undoped stacks' and crystalline oxides' values were calculated beforehand in the DFT code, with the same PAW files. A threshold shift is the vacuum step of a blank, which is the same stack with a layer of HfO₂, less this stack's. Each film's order is measured by the strongest Bragg peak of its outermost 12 cations, which is 1 in a perfect crystal. With only that many atoms, even a glass has a sizeable peak by chance. They are mostly atoms that are held during the melt, so either film can be less ordered nearer the layer. A cell counts only if a chain of bonds to oxygen joins the silica to the hafnia. By our own rule, a bond is within 1.25 times the sum of two covalent radii, or 3.1 Å for Ag, Cd, Hg, Tl, Pb, Bi and Po. This test wasn't applied to the blank's cells, or to those of the check against measurements. The blank's layer has as many cations as this one. What HSE06 adds to the blank is taken from a blank with eight.", "check_against_measurements": "At this dose the method failed its check. With La, Al and Y, mean shifts from the blank were 0.37 V off, where predicting no shift gives 0.29, though the three came out in the measured order. From the stack with no layer, which wasn't the check's zero, they were 0.20 V off. The measured values were interpolated or scaled from other doses, and the other elements and quantities are unchecked at this one. No measured shift was compared for W.", "limits": "There is no silicon channel, gate metal or fixed charge, and the layer was put at the interface by hand. The potentials have no explicit long-range electrostatics. PET-MAD's energies favour large dipoles more than r²SCAN's do, so it probably exaggerates differences between layers. The slab's free faces can set its gap. The melt's height is fixed by an assumed volume for each oxide, which the added thickness mostly repeats.", "zero_of_the_shifts": "The blank only adds HfO₂ to HfO₂, which should shift nothing, yet its vacuum step lies 0.41 ± 0.05 V from that of the stack with no layer, for an unknown cause. So the zero of these shifts is unsure by about that much, and those from the blank were mostly more negative than the measured ones. This layer's mean shift is negative from the blank and positive from the stack with no layer, so the calculation doesn't show which way it moves a threshold.", "threshold_shift_of_all_cells_V": {"mean": -0.392, "standard_error": 0.086, "cells": 108, "mean_from_the_stack_with_no_layer": 0.01}, "r2SCAN": {"vacuum_step_hafnia_less_silica_eV": -0.085, "slab_gap_eV": 2.227, "highest_filled_state_shares": {"O": 0.95, "Si": 0.0, "Hf": 0.05, "W": 0.0}, "lowest_empty_state_shares": {"O": 0.41, "Si": 0.0, "Hf": 0.02, "W": 0.56}, "threshold_shift_V": -0.476, "largest_force_left_eV_per_angstrom": 0.102, "dopants": {"W": {"effective_coordination_number": 4.44, "oxygen_bond_angstrom": 1.825, "share_of_its_oxygens_on_Si": 0.11, "share_of_its_oxygens_on_Hf": 0.44}}, "strongest_Bragg_peak_of_the_outermost": {"Hf": 0.92, "Si": 0.57}, "fewest_bonds_to_cut_to_part_the_films": 4, "Si_O_Si_bridges": 45, "oxygens_on_one_Si": 6, "O_O_bonds": 0}, "structure_from_the_learned_potentials": {"cell_angstrom": [10.5, 10.5, 33.0], "elements": "O O Si Si Si O O O Si O O Si O O Si O Si O Si Si O O O O O Si O Si O O O O Si O Si Si O O Si O O O O Si O O O O O O Si O O Si O O O O O O Si O Si O Si Si O O O Si Si O O O O O O O Hf O O Hf O Hf O Hf Hf O Hf O Hf Hf O O Hf O O O Hf O O O O O O Hf O O Hf O O Hf O O Hf O Hf O Hf O Hf Hf Hf O Hf O Hf O O O Hf O O O O O O O O O Hf O O Hf O O O W O O O W O W O O O O O W O O W O W O W W O W O O O O O O O O O O O O O O O W O O O W O W", "tags": "111000111001100110111010000111100000001000100111101011110011111010111000221111211121221112211211222122211221112111112111122122111212121122111112111111111111111111111111111111111111111111111111", "positions_angstrom": [[5.279, 9.463, 10.822], [9.318, 10.145, 11.032], [10.297, 6.289, 11.711], [5.177, 0.056, 6.91], [10.236, 8.836, 7.296], [8.065, 0.122, 8.61], [3.636, 5.907, 12.932], [2.094, 9.35, 9.698], [7.494, 2.501, 11.104], [1.141, 4.42, 7.69], [4.697, 5.555, 5.73], [2.366, 6.886, 12.913], [9.07, 2.119, 10.966], [2.021, 5.082, 5.325], [1.091, 3.98, 6.124], [1.411, 6.699, 9.332], [6.013, 8.025, 10.57], [6.965, 6.523, 6.873], [8.734, 9.56, 9.663], [4.842, 5.389, 9.428], [10.204, 5.089, 10.539], [5.476, 10.496, 8.473], [8.135, 6.371, 9.358], [4.266, 1.364, 6.511], [8.49, 2.088, 6.881], [3.159, 6.142, 5.856], [2.283, 10.496, 5.54], [5.228, 0.384, 10.021], [9.897, 7.274, 15.512], [1.025, 1.115, 10.499], [5.254, 7.008, 9.478], [9.384, 10.019, 6.5], [2.674, 8.983, 6.054], [4.204, 9.258, 6.631], [2.622, 1.268, 6.524], [8.585, 3.684, 6.537], [8.774, 4.814, 7.717], [2.877, 6.382, 7.443], [2.243, 0.471, 9.626], [6.706, 0.15, 6.304], [2.934, 7.616, 5.172], [1.292, 8.655, 6.885], [4.689, 4.133, 20.761], [8.154, 0.487, 7.032], [1.854, 2.555, 5.945], [7.499, 8.58, 10.076], [3.28, 4.866, 9.385], [8.904, 9.256, 17.994], [7.584, 4.005, 10.478], [9.471, 7.399, 7.104], [6.006, 4.696, 15.085], [7.084, 4.106, 5.946], [5.197, 4.875, 10.937], [10.15, 0.982, 11.342], [6.351, 1.516, 10.464], [5.891, 7.144, 11.963], [10.009, 3.853, 5.691], [5.543, 4.683, 8.094], [2.594, 7.724, 11.542], [8.668, 6.12, 11.968], [8.561, 5.288, 10.503], [5.732, 4.798, 13.51], [1.533, 7.971, 10.334], [2.164, 1.002, 8.083], [5.128, 5.724, 12.32], [2.068, 5.464, 8.506], [7.415, 8.289, 16.122], [3.702, 0.929, 10.191], [0.005, 10.188, 15.444], [8.352, 6.4, 7.736], [6.032, 5.204, 6.62], [10.206, 9.215, 8.877], [9.534, 3.364, 26.184], [2.029, 10.225, 25.565], [6.929, 2.002, 25.419], [8.296, 8.356, 20.816], [5.33, 9.253, 23.087], [10.44, 6.048, 19.491], [3.471, 8.625, 26.013], [8.414, 6.628, 17.972], [7.908, 4.433, 24.358], [9.06, 8.306, 22.654], [10.113, 8.708, 27.828], [6.082, 3.772, 24.998], [2.059, 1.63, 27.49], [3.24, 1.588, 25.827], [3.334, 5.622, 17.729], [5.212, 5.786, 24.879], [5.756, 1.935, 22.038], [4.288, 3.407, 25.98], [8.846, 1.445, 25.979], [0.806, 0.138, 23.835], [2.254, 7.098, 21.91], [6.97, 4.781, 26.724], [6.17, 0.03, 24.746], [2.134, 10.022, 22.162], [9.925, 7.058, 25.942], [7.372, 7.771, 27.755], [6.096, 6.645, 26.803], [5.02, 6.248, 18.798], [10.04, 10.2, 25.688], [1.664, 3.58, 25.69], [2.14, 8.676, 27.644], [4.885, 1.445, 23.786], [2.35, 7.811, 14.235], [0.786, 6.951, 27.403], [1.883, 6.84, 25.705], [2.11, 1.753, 24.152], [6.142, 7.425, 23.821], [1.421, 4.405, 21.54], [2.052, 5.055, 27.713], [3.618, 8.665, 22.185], [9.508, 1.252, 20.11], [6.636, 3.173, 18.344], [9.103, 1.713, 22.204], [0.738, 1.7, 22.096], [8.879, 5.268, 25.944], [3.159, 8.102, 24.069], [1.05, 3.543, 23.607], [7.55, 10.364, 13.237], [1.246, 6.724, 23.792], [3.183, 5.201, 26.004], [0.671, 3.413, 27.384], [9.828, 1.647, 24.175], [8.542, 8.568, 26.35], [10.055, 1.448, 27.672], [9.412, 7.873, 19.367], [10.486, 5.191, 24.346], [9.65, 3.656, 22.465], [7.539, 10.361, 26.348], [0.817, 0.164, 20.696], [10.076, 5.239, 27.725], [0.326, 8.537, 23.766], [5.556, 8.416, 25.566], [7.559, 6.899, 25.382], [7.272, 0.984, 22.906], [4.101, 6.791, 27.065], [4.467, 0.049, 26.251], [6.836, 0.91, 20.103], [9.809, 10.21, 22.237], [7.963, 4.686, 22.392], [3.85, 8.999, 20.032], [4.996, 6.896, 21.89], [0.847, 10.298, 27.278], [4.874, 8.343, 15.283], [1.545, 2.078, 14.788], [10.474, 0.993, 12.943], [3.37, 1.555, 14.291], [3.915, 2.569, 15.718], [2.528, 5.028, 23.913], [4.88, 1.272, 17.803], [5.341, 5.716, 20.49], [2.206, 0.608, 19.22], [3.268, 8.674, 15.682], [10.44, 2.246, 16.641], [8.088, 1.066, 17.775], [2.909, 10.296, 14.633], [2.592, 6.02, 19.569], [4.892, 4.98, 16.27], [3.889, 0.003, 19.067], [0.509, 8.838, 19.987], [7.152, 2.52, 12.703], [10.426, 1.252, 14.787], [3.442, 9.694, 17.281], [7.352, 9.817, 17.209], [9.388, 4.815, 16.314], [5.163, 2.928, 17.205], [7.016, 1.23, 14.067], [10.32, 6.626, 22.027], [1.216, 5.976, 20.792], [0.095, 7.788, 11.122], [2.773, 7.212, 16.728], [3.136, 2.253, 12.754], [6.032, 9.555, 18.304], [9.367, 3.531, 18.859], [7.082, 5.489, 20.572], [5.175, 1.079, 13.927], [7.661, 2.949, 21.1], [6.372, 3.158, 15.57], [3.929, 3.684, 18.214], [1.507, 4.561, 17.485], [4.471, 1.024, 20.464], [7.742, 9.002, 24.082], [0.956, 6.035, 12.815], [7.264, 5.711, 15.197], [8.437, 6.716, 16.192], [7.712, 6.67, 22.81], [8.691, 1.888, 14.792], [6.092, 3.753, 22.911], [7.93, 2.009, 19.317], [6.764, 0.33, 15.796], [10.355, 3.838, 17.399]]}, "structure_after_r2SCAN": {"cell_angstrom": [10.5, 10.5, 33.0], "elements": "O O Si Si Si O O O Si O O Si O O Si O Si O Si Si O O O O O Si O Si O O O O Si O Si Si O O Si O O O O Si O O O O O O Si O O Si O O O O O O Si O Si O Si Si O O O Si Si O O O O O O O Hf O O Hf O Hf O Hf Hf O Hf O Hf Hf O O Hf O O O Hf O O O O O O Hf O O Hf O O Hf O O Hf O Hf O Hf O Hf Hf Hf O Hf O Hf O O O Hf O O O O O O O O O Hf O O Hf O O O W O O O W O W O O O O O W O O W O W O W W O W O O O O O O O O O O O O O O O W O O O W O W", "tags": "111000111001100110111010000111100000001000100111101011110011111010111000221111211121221112211211222122211221112111112111122122111212121122111112111111111111111111111111111111111111111111111111", "positions_angstrom": [[5.319, 9.506, 10.821], [9.354, 10.156, 11.011], [10.381, 6.321, 11.758], [5.177, 0.056, 6.91], [10.236, 8.836, 7.296], [8.065, 0.122, 8.61], [3.73, 5.893, 12.954], [2.123, 9.363, 9.708], [7.536, 2.55, 11.061], [1.141, 4.42, 7.69], [4.697, 5.555, 5.73], [2.489, 6.921, 12.924], [9.098, 2.131, 10.883], [2.021, 5.082, 5.325], [1.091, 3.98, 6.124], [1.417, 6.718, 9.309], [6.026, 8.059, 10.548], [6.965, 6.523, 6.873], [8.746, 9.567, 9.656], [4.852, 5.408, 9.426], [10.28, 5.113, 10.585], [5.476, 10.496, 8.473], [8.21, 6.396, 9.362], [4.266, 1.364, 6.511], [8.49, 2.088, 6.881], [3.159, 6.142, 5.856], [2.283, 10.496, 5.54], [5.253, 0.422, 10.015], [10.164, 7.48, 15.111], [1.047, 1.154, 10.43], [5.268, 7.032, 9.458], [9.384, 10.019, 6.5], [2.674, 8.983, 6.054], [4.204, 9.258, 6.631], [2.622, 1.268, 6.524], [8.585, 3.684, 6.537], [8.774, 4.814, 7.717], [2.877, 6.382, 7.443], [2.275, 0.48, 9.616], [6.706, 0.15, 6.304], [2.934, 7.616, 5.172], [1.292, 8.655, 6.885], [5.354, 4.066, 20.72], [8.154, 0.487, 7.032], [1.854, 2.555, 5.945], [7.519, 8.584, 10.062], [3.288, 4.886, 9.391], [9.379, 9.356, 17.912], [7.647, 4.064, 10.466], [9.471, 7.399, 7.104], [6.354, 4.784, 15.005], [7.084, 4.106, 5.946], [5.238, 4.9, 10.926], [10.181, 1.004, 11.269], [6.376, 1.566, 10.438], [5.934, 7.185, 11.934], [10.009, 3.853, 5.691], [5.543, 4.683, 8.094], [2.699, 7.676, 11.494], [8.746, 6.164, 11.99], [8.64, 5.334, 10.527], [5.941, 4.918, 13.473], [1.598, 7.965, 10.334], [2.164, 1.002, 8.083], [5.206, 5.758, 12.307], [2.068, 5.464, 8.506], [7.758, 8.379, 16.109], [3.724, 0.955, 10.183], [0.089, 10.372, 15.386], [8.352, 6.4, 7.736], [6.032, 5.204, 6.62], [10.206, 9.215, 8.877], [10.179, 3.482, 26.088], [2.673, 10.342, 25.469], [7.576, 2.114, 25.304], [8.886, 8.452, 20.706], [5.931, 9.346, 22.956], [10.922, 6.112, 19.46], [4.115, 8.742, 25.917], [9.087, 6.769, 17.743], [8.56, 4.56, 24.263], [9.648, 8.436, 22.556], [10.757, 8.826, 27.732], [6.733, 3.889, 24.911], [2.704, 1.747, 27.394], [3.884, 1.706, 25.731], [3.803, 5.723, 17.663], [5.846, 5.9, 24.796], [6.332, 2.108, 21.939], [4.933, 3.524, 25.883], [9.49, 1.563, 25.883], [1.435, 0.244, 23.744], [2.795, 7.21, 21.823], [7.614, 4.898, 26.628], [6.818, 0.154, 24.636], [2.717, 10.088, 22.064], [10.57, 7.176, 25.846], [8.016, 7.889, 27.659], [6.741, 6.762, 26.707], [5.523, 6.242, 18.787], [10.684, 10.317, 25.592], [2.308, 3.698, 25.594], [2.784, 8.794, 27.547], [5.502, 1.588, 23.683], [2.577, 7.915, 14.185], [1.43, 7.068, 27.307], [2.527, 6.958, 25.609], [2.73, 1.864, 24.05], [6.735, 7.532, 23.734], [2.021, 4.511, 21.443], [2.696, 5.173, 27.617], [4.22, 8.741, 22.081], [10.07, 1.394, 19.988], [7.082, 3.299, 18.224], [9.716, 1.84, 22.12], [1.355, 1.787, 21.97], [9.523, 5.386, 25.848], [3.794, 8.203, 23.967], [1.692, 3.653, 23.515], [7.843, 10.492, 13.223], [1.844, 6.836, 23.728], [3.827, 5.319, 25.908], [1.315, 3.53, 27.288], [10.456, 1.75, 24.071], [9.186, 8.685, 26.254], [10.699, 1.565, 27.575], [9.984, 7.964, 19.258], [11.121, 5.294, 24.268], [10.292, 3.759, 22.394], [8.183, 10.479, 26.251], [1.422, 0.249, 20.612], [10.72, 5.356, 27.628], [0.908, 8.642, 23.669], [6.2, 8.534, 25.47], [8.197, 7.034, 25.276], [7.875, 1.143, 22.775], [4.745, 6.909, 26.969], [5.111, 0.166, 26.155], [7.349, 1.138, 20.051], [10.409, 10.329, 22.125], [8.635, 4.84, 22.318], [4.362, 8.993, 19.906], [5.542, 6.909, 21.819], [1.491, 10.415, 27.181], [5.218, 8.434, 15.004], [1.808, 2.171, 14.546], [10.605, 1.036, 12.836], [3.657, 1.691, 14.299], [4.195, 2.716, 15.684], [3.152, 5.149, 23.802], [5.322, 1.363, 17.688], [5.922, 5.706, 20.453], [2.753, 0.64, 19.079], [3.662, 8.767, 15.564], [10.847, 2.42, 16.471], [8.581, 1.174, 17.741], [3.187, 10.401, 14.611], [3.063, 6.168, 19.455], [5.321, 5.079, 16.238], [4.441, 0.02, 18.987], [1.072, 8.913, 19.886], [7.247, 2.604, 12.662], [10.644, 1.406, 14.655], [3.99, 9.715, 17.156], [7.827, 9.932, 17.186], [9.916, 5.005, 16.054], [5.603, 3.032, 17.171], [7.264, 1.339, 14.058], [10.863, 6.692, 21.978], [1.745, 6.084, 20.728], [0.178, 7.813, 11.151], [3.246, 7.266, 16.608], [3.688, 2.439, 12.765], [6.528, 9.705, 18.327], [9.792, 3.717, 18.66], [7.67, 5.595, 20.484], [5.466, 1.062, 14.018], [8.312, 3.123, 20.988], [6.691, 3.228, 15.452], [4.356, 3.766, 18.188], [1.96, 4.683, 17.367], [5.002, 1.014, 20.382], [8.343, 9.148, 23.963], [1.056, 6.088, 12.853], [7.633, 5.77, 15.102], [8.845, 6.85, 15.982], [8.3, 6.803, 22.715], [8.98, 2.158, 14.655], [6.752, 3.901, 22.832], [8.509, 2.174, 19.256], [7.239, 0.467, 15.797], [10.797, 4.023, 17.208]]}, "notes_on_the_results": {"note": "This is one small cell. Its step scatters from cell to cell by 0.6 to 1.2 V, depending on the layer, so only the mean of many is a prediction. A state's shares are as the DFT code divides it among the atoms, and another division would give other shares. In 25 of the 108 cells in the mean, cutting 3 bonds or fewer would part the two films. The other 83 have a mean shift of −0.36 ± 0.10 V."}, "run_times": ["melt and quench of 2 cells with the learned potential PET-MAD, 64 runs (192 atoms): 2,823 to 6,207 s each on 4 vCPUs (AMD EPYC, Intel Xeon).", "r²SCAN relaxation, 128 runs (192 atoms): 179 to 1,510 s each on 16 vCPUs (AMD EPYC, Intel Xeon).", "HSE06 single point, 4 runs (192 atoms): 663 to 1,367 s each on 16 vCPUs (AMD EPYC, Intel Xeon)."]}